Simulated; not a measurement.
{"formula": "Hf3Pd", "space_group": "Cmcm", "property": "orbital make-up of the electronic states", "method": {"name": "r²SCAN, with Löwdin's projections of the states", "program": "our DFT code", "known_error": "In our tests on 61 crystals, our DFT code and VASP agreed within 0.05 eV on a centre and 1 point on a share nine times in ten, but another choice of orbitals often changes a share by 10 to 60% of itself, and typically moves a centre by 0.1 eV, or by 0.3 for an early metal's d and 0.7 for a metal's p."}, "notes": ["Our DFT code projects the states on free atoms' orbitals, made orthogonal by Löwdin's method, and our own script averages over energy, so counts and shares are approximate.", "A shell's centre is the mean energy of the middle 80% of its filled states, over all its element's atoms, and its marks are the means around their 10% and 90% points. Its count includes its share of the bonds, so a formally empty shell has one too.", "Energies are from the Fermi level, and states are counted down to −12 eV, or −17 for Hf 5d. A shell may have gaps between its marks, so its centre is a mean and needn't be a level. Weight in a distant band can pull a mark far out, and the centre too.", "Densities of states are of both spins, and are converged to about 5%, except beside narrow peaks and in dips. Those at the Fermi level are averaged over about 0.1 eV, so beside a steep edge they take in its tail.", "The rest of the states lies in shells that aren't named, such as most elements' outer s, or in no orbital, as between the atoms. Most metals' empty p shells aren't projected on, so their neighbours' counts and shares take in part of that weight.", "These states are calculated without spin–orbit coupling, which would split Hf 5d."], "caution": "The crystal's structure or ground state is in some doubt; see the notes after the results.", "values": {"filled_shells": {"Hf 5d": {"electrons_per_atom": 3.0, "centre_eV": -1.74, "lower_mark_eV": -4.5, "upper_mark_eV": -0.3}, "Pd 4d": {"electrons_per_atom": 9.1, "centre_eV": -4.28, "lower_mark_eV": -5.0, "upper_mark_eV": -2.8}}, "states_at_the_fermi_level_per_eV_per_atom": 0.91, "mean_states_per_eV_per_atom_in_ranges_from_the_fermi_level": {"−1.5 to 0 eV": 1.01, "−0.3 to 0 eV": 0.87, "0 to 0.3 eV": 0.97, "0 to 1.5 eV": 0.87}, "shares_at_the_fermi_level_percent": {"Hf 5d": 78, "Pd 4d": 4, "the rest": 18}, "states_at_the_fermi_level_per_eV_per_atom_of_its_element": {"Hf 5d": 0.94, "Pd 4d": 0.16}}, "structure": {"cell": {"a": 3.228, "b": 11.064, "c": 9.167}, "sites": [["Hf", "4c", 0, 0.0647, 0.25], ["Hf", "8f", 0, 0.3704, 0.0451], ["Pd", "4c", 0, 0.7704, 0.25]], "relaxed_in": "r²SCAN", "starting_structure": "a guess, made by putting other elements into a known structure and scaling its cell"}, "ground_state": {"method": "r²SCAN", "program": "our DFT code", "energy_above_hull_meV_per_atom": 59, "magnetic_order": "none"}, "notes_on_the_results": {"notes": ["Within 1.5 eV of the Fermi level the density of states, per eV and atom and averaged over about 0.1 eV, is highest (1.30) at −0.60 eV. Within 1.5 eV of the Fermi level it is lowest (0.58) at the lower end of that range.", "The remaining notes are on the crystal's structure and ground state.", "Another structure of this formula, one from Alexandria in space group P4/mmm, lies 17 meV per atom below the crystal."]}, "run_times": {"this_property": ["Our DFT code, r²SCAN single point with density of states (8 atoms, 484 k-points, 3,087-point k-mesh for the density of states): 68 s on 16 vCPUs (Intel Xeon)."]}}